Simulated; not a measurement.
{"formula": "Li4Sr2PbSn", "space_group": "Pmm2", "property": "orbital make-up of the electronic states", "method": {"name": "r²SCAN, with Löwdin's projections of the states", "program": "our DFT code", "known_error": "In our tests on 61 crystals, our DFT code and VASP agreed within 0.05 eV on a centre and 1 point on a share nine times in ten, but another choice of orbitals often changes a share by 10 to 60% of itself, and typically moves a centre by 0.1 eV, or by 0.3 for an early metal's d and 0.7 for a metal's p."}, "notes": ["Our DFT code projects the states on free atoms' orbitals, made orthogonal by Löwdin's method, and our own script averages over energy, so counts and shares are approximate.", "A shell's centre is the mean energy of the middle 80% of its filled states, over all its element's atoms, and its marks are the means around their 10% and 90% points. Its count includes its share of the bonds, so a formally empty shell has one too.", "Energies are from the Fermi level, and states are counted down to −17 eV. A shell may have gaps between its marks, so its centre is a mean and needn't be a level. Weight in a distant band can pull a mark far out, and the centre too.", "Densities of states are of both spins, and are converged to about 5%, except beside narrow peaks and in dips. Those at the Fermi level are averaged over about 0.1 eV, so beside a steep edge they take in its tail.", "The rest of the states lies in shells that aren't named, such as most elements' outer s, or in no orbital, as between the atoms. Most metals' empty p shells aren't projected on, so their neighbours' counts and shares take in part of that weight.", "The empty d shell of Sr is projected on for the shares, and not for the counts.", "The d shell of Sr is wide enough to take in part of the neighbours' states, so its weight at the Fermi level can be too high.", "These states are calculated without spin–orbit coupling, which would split Pb 6p and Sn 5p."], "values": {"filled_shells": {"Pb 6s": {"electrons_per_atom": 1.7, "centre_eV": -8.37, "lower_mark_eV": -8.5, "upper_mark_eV": -6.9}, "Pb 6p": {"electrons_per_atom": 4.4, "centre_eV": -1.42, "lower_mark_eV": -2.6, "upper_mark_eV": -0.6}, "Sn 5s": {"electrons_per_atom": 1.6, "centre_eV": -6.99, "lower_mark_eV": -7.1, "upper_mark_eV": -5.3}, "Sn 5p": {"electrons_per_atom": 4.4, "centre_eV": -1.47, "lower_mark_eV": -2.6, "upper_mark_eV": -0.7}}, "states_at_the_fermi_level_per_eV_per_atom": 0.084, "mean_states_per_eV_per_atom_in_ranges_from_the_fermi_level": {"−1.5 to 0 eV": 0.52, "−0.3 to 0 eV": 0.08, "0 to 0.3 eV": 0.061, "0 to 1.5 eV": 0.4}, "shares_at_the_fermi_level_percent": {"Sr 4d": 32, "Pb 6p": 25, "Sn 5p": 21, "Sn 5s": 1, "Pb 6s": 1, "the rest": 21}, "states_at_the_fermi_level_per_eV_per_atom_of_its_element": {"Sr 4d": 0.11, "Pb 6s": 0.004, "Pb 6p": 0.17, "Sn 5s": 0.004, "Sn 5p": 0.14}}, "structure": {"cell": {"a": 4.921, "b": 6.739, "c": 6.382}, "sites": [["Li", "2g", 0, 0.209, 0], ["Li", "2h", 0.5, 0.2881, 0.2128], ["Sr", "1a", 0, 0, 0.5054], ["Sr", "1d", 0.5, 0.5, 0.7124], ["Pb", "1b", 0, 0.5, 0.3285], ["Sn", "1c", 0.5, 0, 0.8877]], "relaxed_in": "r²SCAN", "starting_structure": "a calculated one from the Open Quantum Materials Database"}, "ground_state": {"method": "r²SCAN", "program": "our DFT code", "energy_above_hull_meV_per_atom": 0, "magnetic_order": "none"}, "notes_on_the_results": {"notes": ["Within 1.5 eV of the Fermi level the density of states, per eV and atom and averaged over about 0.1 eV, is highest (1.00) at −1.00 eV. It stays above half of that from −1.58 to −0.63 eV, which reaches beyond those 1.5 eV. Within 1.5 eV of the Fermi level it is lowest (0.059) at +0.15 eV."]}, "run_times": {"this_property": ["Our DFT code, r²SCAN single point with density of states, 2 runs (8 atoms, 252 k-points, 1,540-point k-mesh for the density of states): 51 to 54 s each on 16 vCPUs (Intel Xeon).", "Of these, the runs added for the analysis of the shells (methods run: r²SCAN) used 14 vCPU-minutes.", "Of these, the runs added for the analysis of the Fermi level (methods run: r²SCAN) used 14 vCPU-minutes.", "A calculation may also rest on runs that weren't added for it."]}}